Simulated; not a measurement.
{"series": "Ru in place of Ir at the grain boundaries of IrAl (CsCl type)", "what_changes": "the boundary", "about": "These values are gathered from the members' own records, and the series may have further members that aren't given here. A pair of members is compared in the methods that have both. The methods disagree on it if two put it in opposite orders, each by more than any stated margin, and it's otherwise too close to tell if one is within that margin. Signs are counted likewise. A percentage is null where the mean size is within the margin. Agreement between methods doesn't show that they're right.", "quantities": [{"quantity": "segregation energy, in eV: the guest's lowest form at the boundary less its lowest in the bulk, so negative where it's bound", "methods_and_checks": ["r²SCAN relaxations, from a learned potential's search, with the other methods as single points on those structures, scaled to their own lattices. They're at 0 K, with one guest in a small periodic cell. A guest is kept to its named sort of site, in the bulk too, though it may prefer another. In our tests on 6 cases in conducting compounds, twice the area moved the lowest segregation energy by 0.03 eV on average (3% of the mean size, and at most 0.05 eV), and the change in the work of separation by 0.02 eV on average (2% of the mean size, and at most 0.03 eV). Harder searches on other potentials found a form over 0.05 eV lower, in the bulk or at the boundary, in 1 of 20 random cases, and on the faces in 1 of 20. The wider cells were of NiAl, RuAl and TiN, the searches were in those, ZrN and TaN, and neither had a silicide or an antisite. Too few measurements could be compared to pass or fail our segregation energies in conducting compounds. Against the only one, a loosely measured free energy in NiAl, r²SCAN bound the guest too strongly, by 438% of the measured size."], "members": [{"member": "Σ3 (112)[1-10] symmetric tilt boundary", "r²SCAN": 0.17, "PBEsol": 0.17, "RPBE": 0.17}, {"member": "Σ5 (310)[001] symmetric tilt boundary", "r²SCAN": 0.3, "PBEsol": 0.29, "RPBE": 0.28}, {"member": "Σ3 (111)[1-10] symmetric tilt boundary", "r²SCAN": 0.64, "PBEsol": 0.61, "RPBE": 0.56}], "agreement": {"margin": 0.05, "all methods": {"on_each_member's_sign": {"agree": 3, "disagree": 0}, "on_each_pair's_order": {"agree": 3, "disagree": 0}}, "PBEsol against r²SCAN": {"on_each_member's_sign": {"agree": 3, "disagree": 0}, "on_each_pair's_order": {"agree": 3, "disagree": 0}, "mean_difference": -0.0133, "mean_absolute_difference_as_percent_of_the_mean_size": 3.6, "mean_absolute_difference_in_changes_between_members_as_percent_of_their_mean_size": 6.4}, "RPBE against r²SCAN": {"on_each_member's_sign": {"agree": 3, "disagree": 0}, "on_each_pair's_order": {"agree": 3, "disagree": 0}, "mean_difference": -0.0333, "mean_absolute_difference_as_percent_of_the_mean_size": 9.0, "mean_absolute_difference_in_changes_between_members_as_percent_of_their_mean_size": 17.0}}}, {"quantity": "change in the ideal work of separation, in eV for each guest, when the boundary is parted into two free faces, with the guest in its lowest form on or just under either face", "methods_and_checks": ["r²SCAN relaxations, from a learned potential's search, with the other methods as single points on those structures, scaled to their own lattices. They're at 0 K, with one guest in a small periodic cell. A guest is kept to its named sort of site, in the bulk too, though it may prefer another. In our tests on 6 cases in conducting compounds, twice the area moved the lowest segregation energy by 0.03 eV on average (3% of the mean size, and at most 0.05 eV), and the change in the work of separation by 0.02 eV on average (2% of the mean size, and at most 0.03 eV). Harder searches on other potentials found a form over 0.05 eV lower, in the bulk or at the boundary, in 1 of 20 random cases, and on the faces in 1 of 20. The wider cells were of NiAl, RuAl and TiN, the searches were in those, ZrN and TaN, and neither had a silicide or an antisite. Too few measurements could be compared to pass or fail our changes to cohesion in conducting compounds. r²SCAN had the right sign for 0 of 2 guests that mechanical tests find to strengthen NiAl's boundaries, or for 2 of 2 with the guest left where the cut finds it. No other compound was checked."], "members": [{"member": "Σ3 (112)[1-10] symmetric tilt boundary", "r²SCAN": 0.39, "PBEsol": 0.37, "RPBE": 0.33}, {"member": "Σ5 (310)[001] symmetric tilt boundary", "r²SCAN": 0.48, "PBEsol": 0.45, "RPBE": 0.41}, {"member": "Σ3 (111)[1-10] symmetric tilt boundary", "note": "So its faces are metastable, and the value of a guest that disturbs them is unsure by up to about 0.3 eV.", "r²SCAN": 0.13, "PBEsol": 0.14, "RPBE": 0.13}], "agreement": {"margin": 0.05, "all methods": {"on_each_member's_sign": {"agree": 3, "disagree": 0}, "on_each_pair's_order": {"agree": 3, "disagree": 0}}, "PBEsol against r²SCAN": {"on_each_member's_sign": {"agree": 3, "disagree": 0}, "on_each_pair's_order": {"agree": 3, "disagree": 0}, "mean_difference": -0.0133, "mean_absolute_difference_as_percent_of_the_mean_size": 6.0, "mean_absolute_difference_in_changes_between_members_as_percent_of_their_mean_size": 11.4}, "RPBE against r²SCAN": {"on_each_member's_sign": {"agree": 3, "disagree": 0}, "on_each_pair's_order": {"agree": 3, "disagree": 0}, "mean_difference": -0.0433, "mean_absolute_difference_as_percent_of_the_mean_size": 13.0, "mean_absolute_difference_in_changes_between_members_as_percent_of_their_mean_size": 20.0}}}]}